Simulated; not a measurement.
{"formula": "SrRhTeO6", "space_group": "P-31c", "property": "electronic permittivity and Born charges", "method": {"name": "HSE06 perturbation theory, with the ions held, on the structure from r²SCAN, in its magnetic order and averaged over that order's domains", "program": "dft", "known_error": "In our tests of HSE06 on 15 magnetic insulators, beside four in which it gave no value or didn't finish, the electronic permittivity was typically 6% from the measured one, and no crystal's mean error was much over 10%, except in two compounds of Eu, whose values were 20 and 51% too high, but no tested crystal had a moment on a 4d or 5d metal."}, "notes": ["The indices and the reflectance, at normal incidence, hold well below the gap and above the vibrations, and the polarisability is by Clausius and Mossotti's relation. A single permittivity is a mean over directions, and the single index and the reflectance follow from the mean electronic permittivity. The principal indices are listed lowest first, and the birefringence is their spread.", "Tensors have x along a and y in the plane of a and b, and a Born tensor is that of the atom at its site's listed position, with a row for each direction of the field.", "The structure's stability wasn't tested in HSE06.", "The values leave out spin–orbit coupling.", "The remaining notes are on the crystal's structure and ground state.", "The magnetic orders were compared without spin–orbit coupling, which is strong on Rh, and can change which is lowest.", "r²SCAN can choose the wrong magnetic order, or give one to a crystal that really has none."], "caution": "Some of these results are doubtful; see the notes after them.", "structure": {"cell": {"a": 5.209, "c": 10.8}, "sites": [["Sr", "2b", 0, 0, 0], ["Rh", "2c", "1/3", "2/3", 0.25], ["Te", "2d", "2/3", "1/3", 0.25], ["O", "12i", 0.0073, 0.3778, 0.6494]], "relaxed_in": "r²SCAN", "starting_structure": "a calculated one from the Alexandria database"}, "values": {"electronic_permittivity": 4.1, "refractive_index": 2.03, "principal_refractive_indices": [1.74, 2.154, 2.154], "birefringence": 0.414, "reflectance_below_the_gap": 0.115, "electronic_polarisability_Å3_per_formula_unit": 15.4, "electronic_permittivity_tensor": [[4.64, 0, 0], [0, 4.64, 0], [0, 0, 3.03]], "born_charges_e": [{"site": "Sr", "mean": 2.79, "tensor": [[2.46, 0.14, 0], [-0.14, 2.46, 0], [0, 0, 3.45]]}, {"site": "Rh", "mean": 3.3, "tensor": [[4.04, 0, 0], [0, 4.04, 0], [0, 0, 1.82]]}, {"site": "Te", "mean": 4.96, "tensor": [[6.32, 0, 0], [0, 6.32, 0], [0, 0, 2.24]]}, {"site": "O", "mean": -1.84, "tensor": [[-2.73, -0.59, 0.53], [-0.24, -1.54, -0.21], [0.4, -0.32, -1.25]]}]}, "ground_state": {"method": "r²SCAN", "program": "dft", "energy_above_hull_meV_per_atom": 9, "magnetic_order": "ferromagnetic", "kind_of_order_is_decided_in_this_method": false}, "notes_on_the_results": {"notes": ["Where the gap without exact exchange is narrow or closed, as it is here, HSE06's electronic permittivity can be far off.", "The remaining notes are on the crystal's structure and ground state.", "The magnetic order is undecided, since the lowest states are too close to rank with confidence.", "The gap depends on the order: in r²SCAN and on the same k-points, another state, with opposed spins and no net moment, has a gap that is 0.10 eV wider.", "A distortion to a lower symmetry strains the crystal by up to 1.5% and shifts atoms by up to 0.04 Å, which is averaged out in the structure that is given.", "Without a U, the gap in r²SCAN of a compound with moments on an open d shell can be several times too narrow."]}, "run_times": {"this_property": ["HSE06 single point (18 atoms, 30 k-points, spin-polarised): 33 s on 16 vCPUs (AMD EPYC).", "HSE06 DFPT permittivity and Born charges with their ground state (18 atoms, 30 k-points, further k-points of its own for the field's response, spin-polarised): 9.4 min on 32 vCPUs (Intel Xeon).", "Together these used 5.2 vCPU-hours."]}}